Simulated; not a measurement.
{"material": "amorphous Ta₆₇Zn₃₃ oxide", "family": "optical oxide films and glasses", "design": {"base": "Ta", "second": "Zn", "second_percent": 33, "third": null, "third_percent": 0, "fourth": null, "fourth_percent": 0}, "nominal_atomic_percent": {"O": 66.72, "Ta": 22.3, "Zn": 10.98}, "method": "One cell of this glass, which learned potentials quenched from the melt and DFT then relaxed. One cell's values scatter about the glass's. Springs kept the hot anions from pairing. So fast a quench leaves more disorder than a real glass has, and the composition may really crystallise or unmix. VASP then calculated the cells in r²SCAN+rVV10 at one k-point, without spin. A cell counts as relaxed if no force is over 0.15 eV/Å. A learned potential proposes how the ions follow a strain or a field, and directions in which it slides are pinned. That can leave one cell's modulus a fifth too high. The moduli are Voigt's averages, an upper bound. Neighbours are counted within 1.32 times the cation's usual distance to its three nearest anions, and their means are over the cations. The mean bond length averages each kind of bond's median. The formation energy is from the elements' crystals and molecules, whose runs had their own cutoff and k-meshes, with no correction. The electrons' responses are plain r²SCAN's. The spectrum is of independent electrons on a finer mesh, with the empty bands raised by HSE06's shift. Tauc's line is fitted where α is 30,000 to 200,000 per cm, and no gap is given where it ends well below the cells' lowest transitions. The index is at 633 nm, from ε∞ in a finite field, with that spectrum's dispersion.", "check_against_measurements": {"summary": "Against measurements on dense films and bulk glasses of oxides and oxynitrides, this method's mean error, and its root-mean-square error in a change, were: density 1% low and 5% (45 cases); Young's modulus 18% low and 21% (29 cases); index 1% high and 3% (34 cases); dielectric constant κ 3% low and 37% (76 cases); Tauc gap 13% low and 23% (31 cases, and 1 with no value). Over amorphous materials of all sorts, they were 1% high and 2% for 50 bond lengths, and 1% high and 13% for 53 coordination numbers. No formation energy or thermal conductivity was compared.", "properties": {"density": {"bar": "met", "least_change_taken_as_resolved": "12%"}, "Young's modulus": {"bar": "missed, with an error in a change of 21% (23% among films), against a bar of 11% and 64% for predicting no change", "least_change_taken_as_resolved": "26%"}, "refractive index": {"bar": "missed, with an error in a change of 4.1% among films, against a bar of 3.5% and 19% for predicting no change", "least_change_taken_as_resolved": "7%"}, "dielectric constant κ": {"bar": "missed, with an error in a change of 37% (45% among films), against a bar of 15% and 90% for predicting no change", "least_change_taken_as_resolved": "57%"}, "Tauc gap": {"bar": "missed, with an error in a change of 23%, against a bar of 9% and 39% for predicting no change", "least_change_taken_as_resolved": "26%"}, "mean bond length": {"bar": "missed, with an error in a change of 2.7% among films, against a bar of 2% and 22% for predicting no change", "least_change_taken_as_resolved": "4%"}, "mean coordination number": {"bar": "missed, with an error in a change of 13% (15% among films), against a bar of 10% and 69% for predicting no change", "least_change_taken_as_resolved": "17%"}}}, "atoms_in_the_cell": {"O": 66, "Ta": 22, "Zn": 11}, "density_g_per_cm3": 7.598, "youngs_modulus_gpa": 120.899, "mean_coordination": 5.364, "mean_bond_length_angstrom": 1.967, "formation_energy_ev_per_atom": -2.732, "static_dielectric_constant": 19.793, "refractive_index": 2.139, "tauc_gap_ev": 4.602, "bulk_modulus_gpa": 98.159, "shear_modulus_gpa": 46.689, "electronic_dielectric_constant": 4.39, "hse06_gap_between_levels_at_gamma_ev": 4.679, "failures": [], "structure_from_the_learned_potential": {"cubic_cell_side_angstrom": 10.81, "positions_angstrom": {"O": [[8.074, 9.919, 5.61], [2.779, 9.502, 0.809], [4.418, 1.363, 6.197], [4.993, 7.396, 0.184], [8.588, 5.674, 7.574], [0.21, 5.877, 2.004], [9.87, 9.775, 10.226], [6.918, 1.74, 6.92], [3.058, 9.311, 5.083], [6.361, 8.738, 3.433], [7.458, 7.092, 5.624], [9.495, 3.214, 8.726], [8.26, 10.327, 1.889], [8.899, 3.401, 6.106], [8.551, 7.006, 1.932], [2.433, 6.368, 0.46], [3.15, 1.306, 0.512], [5.598, 2.128, 9.095], [9.607, 6.481, 9.967], [6.736, 4.341, 5.314], [2.385, 1.634, 3.893], [9.349, 8.566, 3.766], [5.846, 5.694, 2.442], [0.375, 10.443, 4.289], [0.631, 4.585, 10.47], [7.256, 5.56, 0.105], [7.337, 0.9, 3.842], [5.535, 9.179, 5.861], [3.099, 3.175, 9.613], [2.733, 4.531, 5.402], [0.605, 0.138, 1.641], [1.05, 7.276, 4.295], [8.82, 5.273, 3.64], [0.032, 8.178, 1.357], [1.189, 2.883, 2.218], [2.182, 6.747, 6.886], [4.756, 4.836, 10.805], [4.28, 10.338, 3.056], [5.237, 10.023, 10.596], [6.453, 7.258, 8.101], [1.063, 7.95, 9.848], [1.485, 2.003, 7.725], [9.888, 0.8, 7.608], [0.74, 9.172, 7.199], [7.414, 8.075, 10.153], [4.424, 3.356, 4.131], [3.194, 4.522, 2.109], [7.266, 3.35, 2.396], [10.053, 6.251, 5.384], [8.804, 8.801, 7.834], [9.27, 4.261, 1.084], [9.581, 1.928, 2.905], [0.835, 4.56, 4.06], [4.037, 8.034, 8.458], [8.622, 1.855, 0.276], [0.454, 4.404, 6.92], [6.289, 9.94, 8.164], [1.268, 10.522, 9.437], [0.215, 2.108, 5.174], [6.767, 4.529, 8.848], [4.384, 4.647, 7.575], [4.65, 6.75, 5.144], [3.711, 0.453, 8.565], [5.905, 1.111, 1.419], [0.679, 2.029, 10.44], [3.833, 7.476, 2.734]], "Ta": [[8.322, 5.368, 5.75], [4.262, 0.011, 1.212], [1.171, 5.677, 5.723], [0.478, 1.13, 3.284], [0.499, 6.442, 0.168], [2.269, 1.407, 9.314], [9.985, 3.101, 10.503], [4.07, 6.204, 1.342], [4.927, 3.923, 9.24], [5.532, 8.475, 9.577], [7.651, 5.274, 1.885], [0.949, 9.584, 0.395], [10.223, 9.93, 8.326], [7.655, 1.571, 1.919], [5.443, 0.801, 7.72], [7.853, 6.312, 9.276], [4.524, 8.451, 4.263], [7.167, 8.659, 6.688], [10.136, 6.889, 3.383], [2.541, 3.579, 3.631], [10.623, 2.568, 6.856], [7.856, 9.766, 3.697]], "Zn": [[3.559, 0.395, 4.749], [8.701, 8.715, 0.71], [1.122, 8.996, 5.262], [10.284, 3.876, 2.781], [7.74, 3.181, 7.886], [2.117, 8.206, 8.241], [4.217, 3.344, 6.101], [2.16, 3.549, 0.574], [7.367, 2.377, 5.093], [4.194, 6.576, 7.042], [5.314, 5.111, 4.231]]}}, "structure_relaxed_by_dft": {"cubic_cell_side_angstrom": 10.795, "positions_angstrom": {"O": [[8.056, 9.924, 5.612], [2.79, 9.509, 0.8], [4.387, 1.372, 6.2], [4.997, 7.396, 0.197], [8.582, 5.672, 7.552], [0.211, 5.843, 2.014], [9.843, 9.76, 10.232], [6.898, 1.727, 6.899], [3.045, 9.306, 5.081], [6.353, 8.73, 3.437], [7.448, 7.093, 5.612], [9.498, 3.222, 8.707], [8.223, 10.327, 1.879], [8.882, 3.4, 6.102], [8.544, 7.014, 1.917], [2.432, 6.384, 0.444], [3.132, 1.356, 0.51], [5.594, 2.106, 9.08], [9.6, 6.432, 9.952], [6.715, 4.341, 5.31], [2.365, 1.617, 3.89], [9.34, 8.56, 3.766], [5.818, 5.685, 2.431], [0.34, 10.412, 4.287], [0.661, 4.545, 10.492], [7.218, 5.578, 0.101], [7.31, 0.903, 3.835], [5.514, 9.215, 5.876], [3.098, 3.158, 9.539], [2.766, 4.537, 5.38], [0.587, 0.128, 1.647], [1.073, 7.259, 4.288], [8.801, 5.288, 3.63], [0.07, 8.137, 1.379], [1.168, 2.861, 2.216], [2.198, 6.73, 6.888], [4.737, 4.823, 10.787], [4.279, 10.326, 3.054], [5.25, 10.033, 10.616], [6.429, 7.246, 8.081], [1.022, 7.944, 9.828], [1.501, 1.972, 7.667], [9.866, 0.793, 7.614], [0.745, 9.156, 7.195], [7.411, 8.067, 10.117], [4.426, 3.33, 4.114], [3.176, 4.519, 2.091], [7.252, 3.364, 2.398], [10.054, 6.238, 5.373], [8.797, 8.76, 7.821], [9.239, 4.271, 1.072], [9.541, 1.929, 2.89], [0.846, 4.528, 4.074], [4.044, 8.04, 8.46], [8.593, 1.87, 0.264], [0.472, 4.377, 6.906], [6.315, 9.923, 8.18], [1.259, 10.488, 9.416], [0.183, 2.09, 5.16], [6.781, 4.503, 8.844], [4.41, 4.66, 7.564], [4.656, 6.751, 5.14], [3.716, 0.411, 8.572], [5.869, 1.16, 1.426], [0.672, 1.997, 10.392], [3.823, 7.459, 2.746]], "Ta": [[8.31, 5.365, 5.725], [4.248, 0.048, 1.217], [1.191, 5.667, 5.71], [0.455, 1.127, 3.291], [0.506, 6.418, 0.178], [2.257, 1.401, 9.273], [9.977, 3.1, 10.487], [4.073, 6.202, 1.34], [4.929, 3.911, 9.22], [5.537, 8.491, 9.578], [7.634, 5.281, 1.874], [0.952, 9.564, 0.399], [10.216, 9.905, 8.333], [7.638, 1.582, 1.915], [5.425, 0.778, 7.702], [7.848, 6.299, 9.247], [4.522, 8.455, 4.264], [7.157, 8.655, 6.692], [10.136, 6.895, 3.378], [2.549, 3.561, 3.617], [10.596, 2.564, 6.85], [7.851, 9.765, 3.697]], "Zn": [[3.566, 0.399, 4.75], [8.661, 8.718, 0.714], [1.113, 8.987, 5.267], [10.274, 3.888, 2.76], [7.732, 3.144, 7.883], [2.122, 8.192, 8.242], [4.228, 3.345, 6.103], [2.201, 3.469, 0.578], [7.34, 2.382, 5.077], [4.216, 6.588, 7.048], [5.297, 5.106, 4.222]]}}, "run_times": ["melt and quench on the learned potential PET-MAD-S 1.6 (with VASP's single points, to correct its pressure), 6 runs (97 to 99 atoms): 3,902 to 11,885 s each on 4 vCPUs (AMD EPYC, Intel Xeon).", "r²SCAN+rVV10 relaxation in VASP, 6 runs (97 to 99 atoms): 878 to 3,043 s each on 16 vCPUs (AMD EPYC, Intel Xeon).", "r²SCAN response to a field in VASP, 4 runs (99 atoms): 1,173 to 2,442 s each on 16 vCPUs (AMD EPYC, Intel Xeon).", "r²SCAN+rVV10 force constants in VASP, 4 runs (99 atoms): 1,063 to 2,171 s each on 16 vCPUs (AMD EPYC, Intel Xeon).", "r²SCAN+rVV10 elastic constants in VASP, 6 runs (97 to 99 atoms): 1,846 to 2,845 s each on 16 vCPUs (AMD EPYC, Intel Xeon).", "HSE06 levels in VASP, 4 runs (99 atoms): 277 to 357 s each on 16 vCPUs (AMD EPYC).", "r²SCAN optical spectrum in VASP, 4 runs (99 atoms): 881 to 1,334 s each on 16 vCPUs (AMD EPYC, Intel Xeon)."]}